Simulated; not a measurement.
{"formula": "NiIrS4", "space_group": "P2_1/c", "property": "orbital make-up of the electronic states", "method": {"name": "r²SCAN, with Löwdin's projections of the states", "program": "our DFT code", "known_error": "In our tests on 61 crystals, our DFT code and VASP agreed within 0.05 eV on a centre and 1 point on a share nine times in ten, but another choice of orbitals often changes a share by 10 to 60% of itself, and typically moves a centre by 0.1 eV, or by 0.3 for an early metal's d and 0.7 for a metal's p."}, "notes": ["Our DFT code projects the states on free atoms' orbitals, made orthogonal by Löwdin's method, and our own script averages over energy, so counts and shares are approximate.", "A shell's centre is the mean energy of the middle 80% of its filled states, over all its element's atoms, and its marks are the means around their 10% and 90% points. Its count includes its share of the bonds, so a formally empty shell has one too.", "Energies are from the Fermi level, and states are counted down to −12 eV, or −17 for S 3p. A shell may have gaps between its marks, so its centre is a mean and needn't be a level. Weight in a distant band can pull a mark far out, and the centre too.", "Densities of states are of both spins, and are converged to about 5%, except beside narrow peaks and in dips. Those at the Fermi level are averaged over about 0.1 eV, so beside a steep edge they take in its tail.", "The rest of the states lies in shells that aren't named, such as most elements' outer s, or in no orbital, as between the atoms. Most metals' empty p shells aren't projected on, so their neighbours' counts and shares take in part of that weight.", "These states are calculated without spin–orbit coupling, which would split Ir 5d.", "The remaining notes are on the crystal's structure and ground state.", "r²SCAN can give a metal moments that are too large, or that the real one lacks, and can choose the wrong order."], "caution": "The crystal's structure or ground state is in some doubt; see the notes after the results.", "values": {"filled_shells": {"Ni 3d": {"electrons_per_atom": 8.5, "centre_eV": -3.28, "lower_mark_eV": -5.4, "upper_mark_eV": -2.0}, "Ir 5d": {"electrons_per_atom": 7.5, "centre_eV": -4.27, "lower_mark_eV": -7.3, "upper_mark_eV": -2.1}, "S 3p": {"electrons_per_atom": 4.3, "centre_eV": -5.29, "lower_mark_eV": -8.1, "upper_mark_eV": -1.9}}, "states_at_the_fermi_level_per_eV_per_atom": 0.16, "mean_states_per_eV_per_atom_in_ranges_from_the_fermi_level": {"−1.5 to 0 eV": 0.26, "−0.3 to 0 eV": 0.27, "0 to 0.3 eV": 0.35, "0 to 1.5 eV": 0.52}, "shares_at_the_fermi_level_percent": {"S 3p": 43, "Ni 3d": 39, "Ir 5d": 11, "the rest": 8}, "states_at_the_fermi_level_per_eV_per_atom_of_its_element": {"Ni 3d": 0.38, "Ir 5d": 0.11, "S 3p": 0.1}}, "structure": {"cell": {"a": 5.647, "b": 5.706, "c": 5.761, "beta": 88.29}, "sites": [["Ni", "2a", 0, 0, 0], ["Ir", "2d", 0.5, 0, 0.5], ["S", "4e", 0.1127, 0.1086, 0.396], ["S", "4e", 0.3742, 0.6283, 0.3695]], "relaxed_in": "r²SCAN", "starting_structure": "a calculated one from the Alexandria database"}, "ground_state": {"method": "r²SCAN", "program": "our DFT code", "energy_above_hull_meV_per_atom": 73, "magnetic_order": "antiferromagnetic"}, "notes_on_the_results": {"notes": ["Within 1.5 eV of the Fermi level the density of states, per eV and atom and averaged over about 0.1 eV, is highest (0.74) at +1.40 eV. Within 1.5 eV of the Fermi level it is lowest (0.064) at −0.70 eV.", "The remaining notes are on the crystal's structure and ground state.", "The ground state's bands, in r²SCAN, touch or overlap only slightly, and that functional can close a real gap."]}, "run_times": {"this_property": ["Our DFT code, r²SCAN single point with density of states (24 atoms, 175 k-points, 768-point k-mesh for the density of states, spin-polarised): 3.1 min on 16 vCPUs (AMD EPYC)."]}}